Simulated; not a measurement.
{"formula": "MgNi2Cu3", "space_group": "P6/mmm", "property": "optical response and colour of a metal", "method": {"name": "r²SCAN", "program": "dft", "known_error": "In our tests on 21 metals, its reflectance near 633 nm missed the measured one by 4 percentage points in the median, but by 19 to 28 in copper, TiN and AuAl₂, and in an earlier test by 38 in VN."}, "notes": ["The spectrum is that of independent particles, without local fields or spin–orbit coupling. The free electrons' damping isn't calculated, but taken as 0.1 eV. The transitions between bands are smeared by 0.1 eV, and their lifetimes, which would smooth peaks and dips, are left out.", "A reflectance is a flat surface's at normal incidence, and the colour is that of its mirror reflection in daylight. They and ε are means over polarisations. The film is free-standing and has that mean ε, and the sunlight is AM1.5G. The sphere is far smaller than the wavelength, and a value for a range is a mean over photon energy. The dip is the lowest clear local minimum from 390 to 750 nm, and its place is only rough.", "r²SCAN puts the filled d bands of Cu too high, so any transitions from them begin too low, in a true metal by some tenths of an eV.", "The lowest plasmon is taken as the first energy at which ε₁ rises through zero with an ε₂ under 2, or under 5 if that zero is sharp. The strongest peak of energy loss can lie far higher. Over 8 eV ε₁ often grazes zero, so the plasmon can be many eV wide, and another zero could have counted. Its energy hasn't been tested against measurement."], "values": {"unscreened_plasma_energy_of_free_electrons_eV": 4.91, "least_unscreened_plasma_energy_over_polarisations_eV": 4.53, "polarisation_of_plasmon_and_onset": "across c", "lowest_plasmon_eV": 10.56, "interband_onset_eV": null, "reflectance_percent": {"450 nm": 57, "550 nm": 50, "633 nm": 56, "650 nm": 57}, "permittivity_at_633_nm": {"ε1": -4.7, "ε2": 14}, "dip_in_reflectance": {"wavelength_nm": 560, "reflectance_percent": 50}, "interband_ε2": {"0.5 eV": 90, "0.75 eV": 41, "1 eV": 31, "1.25 eV": 23, "1.5 eV": 16, "2 eV": 13, "3 eV": 12, "5 eV": 5.4}, "plasmonic_quality_−ε1/ε2_at_633_nm": 0.34, "colour_CIELAB": {"L*": 77, "a*": 4, "b*": -5, "C*": 6}, "sunlight_absorbed_by_an_opaque_piece_percent": 36, "daylight_through_a_10_nm_film_percent": 30, "width_of_hyperbolic_range_eV": 0.0, "absorption_of_a_small_sphere_in_water_um2_per_um3": {"400 to 700 nm": 18, "700 to 1350 nm": 5.8}, "mean_interband_ε2_from_800_to_2500_nm": 35}, "structure": {"cell": {"a": 4.734, "c": 4.016}, "sites": [["Mg", "1a", 0, 0, 0], ["Ni", "2c", "1/3", "2/3", 0], ["Cu", "3g", 0.5, 0, 0.5]], "relaxed_in": "r²SCAN", "starting_structure": "a calculated one from the Alexandria database"}, "ground_state": {"method": "r²SCAN", "program": "dft", "energy_above_hull_meV_per_atom": 96, "magnetic_order": "none"}, "notes_on_the_results": {"notes": ["The free electrons' plasma energy is 4.91 eV (5.1 across c and 4.5 along c). The plasmon is given for light polarised across c, where the crystal conducts best. That polarisation's ε₁ first rises through zero at 2.14 eV, but with an ε₂ of 14 that is too damped to count as a plasmon. The lowest zero that is sharp, or has little loss, is the plasmon at 10.56 eV.", "Up to 8 eV, the mean ε₂ of the transitions between bands has a local peak of 16 at 2.5 eV. For light polarised across c, the ε₂ of the transitions between bands is already over 1 at 0.3 eV, the lowest energy that is looked at, so no onset is given. A clear window, in which it stays under 1 just above the plasmon, is looked for only where the plasmon lies under 5 eV.", "At 633 nm, by axis, ε is −2.7 + 14i across c and −8.7 + 14i along c. Depending on the polarisation, it reflects 52% across c and 63% along c, a contrast of 11 points.", "The absorption of a small sphere of it in water has no strong, clear peak between 0.5 and 5 eV, but rises to 94 μm² per μm³ by 5 eV. The sphere's plasmon needs ε₁ near −3.5 and a small ε₂.", "From 2.14 eV to 2.33 eV, ε₁ is negative for one polarisation and positive for another. But to count as hyperbolic it has to be larger in size than ε₂ in both, and no such range is 0.05 eV wide. Within that stretch it comes nearest at 2.24 eV, where ε is 1.4 + 16i across c and −3.9 + 12i along c."]}, "run_times": {"this_property": ["r²SCAN single point with independent-particle optics (6 atoms, 891 k-points, 90 bands, k·p interpolation between the k-points): 66 s on 4 vCPUs (Intel Xeon)."]}}